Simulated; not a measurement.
{"formula": "Cs3Pb2NpS6", "space_group": "C2/m", "property": "band gap", "method": {"name": "HSE06, without phonons or spin–orbit coupling", "program": "dft", "known_error": "We have no test on such magnets, and in our tests on four magnetic dioxides of actinides HSE06 missed the measured gap by 0.3 eV on average."}, "notes": ["Whether the gap is direct is judged in the zone of the magnetic cell, which is twice as large as the crystal's primitive cell and folds its bands.", "Spin–orbit coupling, which is left out, splits a partly filled f shell, and may change this gap markedly.", "The remaining notes are on the crystal's structure and ground state.", "A partly filled 5f shell has several states in r²SCAN, and a calculation can end in one that is up to 0.1 eV per atom above the lowest, with another gap and another ranking of the magnetic orders.", "The ground state's moments on neptunium are the spins alone, without the orbital moments that spin–orbit coupling brings. The real moments on neptunium, and their order, may be quite different, or they may vanish.", "r²SCAN puts the filled 5f levels of neptunium too high and the empty ones too low, so the real gap may be much wider than r²SCAN's.", "r²SCAN+rVV10 can choose the wrong magnetic order, or give one to a crystal that really has none."], "caution": "The crystal's structure or ground state is in some doubt; see the notes after the results.", "values": {"band_gap_eV": 1.47, "gap_type": "direct", "least_direct_gap_eV": 1.47, "band_gap_with_spin_orbit_eV": null}, "structure": {"cell": {"a": 7.356, "b": 12.686, "c": 8.228, "beta": 107.07}, "sites": [["Cs", "2a", 0, 0, 0], ["Cs", "4g", 0, 0.3205, 0], ["Pb", "4h", 0, 0.1647, 0.5], ["Np", "2d", 0, 0.5, 0.5], ["S", "4i", 0.2661, 0, 0.6927], ["S", "8j", 0.2106, 0.3496, 0.6846]], "relaxed_in": "r²SCAN+rVV10", "starting_structure": "a calculated one from the Alexandria database"}, "ground_state": {"method": "r²SCAN+rVV10", "program": "dft", "energy_above_hull_meV_per_atom": 10, "band_gap_eV": 0.83, "band_gap_with_spin_orbit_eV": 0.69, "magnetic_order": "antiferromagnetic"}, "notes_on_the_results": {"notes": ["HSE06 with spin–orbit coupling isn't set up here for magnets. The change that the coupling makes in r²SCAN+rVV10 would leave a gap of 1.34 eV, but what it does to this partly filled shell there needn't hold in HSE06.", "The remaining notes are on the crystal's structure and ground state.", "In its magnetic order, a distortion shifts atoms by up to 0.01 Å, which is averaged out in the structure that is given."]}, "run_times": {"this_property": ["HSE06 single point with band energies, 2 runs (24 atoms, 12 k-points, bands at 9 k-points, spin-polarised): 30 to 38 min each on 32 vCPUs.", "PBEsol+U single point, with its SCF unconverged (24 atoms, 4 k-points, spin-polarised): 2.1 min on 4 vCPUs (AMD EPYC).", "PBEsol+U single point, 2 runs (24 atoms, 4 k-points, spin-polarised): 18 s to 5.6 min each on 4 vCPUs (AMD EPYC).", "PBEsol+U search for the lowest filling of the orbitals (24 atoms, 4 k-points, spin-polarised, light settings): 3.0 min on 4 vCPUs (AMD EPYC).", "Together these used 37 vCPU-hours."]}}